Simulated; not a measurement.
{"formula": "RhPt", "space_group": "R-3m", "property": "optical response and colour of a metal", "method": {"name": "r²SCAN", "program": "dft", "known_error": "In our tests on 21 metals, its reflectance near 633 nm missed the measured one by 4 percentage points in the median, but by 19 to 28 in copper, TiN and AuAl₂, and in an earlier test by 38 in VN."}, "notes": ["The spectrum is that of independent particles, without local fields or spin–orbit coupling. The free electrons' damping isn't calculated, but taken as 0.1 eV. The transitions between bands are smeared by 0.1 eV, and their lifetimes, which would smooth peaks and dips, are left out.", "A reflectance is a flat surface's at normal incidence, and the colour is that of its mirror reflection in daylight. They and ε are means over polarisations. The film is free-standing and has that mean ε, and the sunlight is AM1.5G. The sphere is far smaller than the wavelength, and a value for a range is a mean over photon energy.", "The lowest plasmon is taken as the first energy at which ε₁ rises through zero with an ε₂ under 2, or under 5 if that zero is sharp."], "structure": {"cell": {"a": 2.735, "c": 26.922}, "sites": [["Rh", "6c", 0, 0, 0.1276], ["Pt", "6c", 0, 0, 0.3772]], "relaxed_in": "r²SCAN", "starting_structure": "a calculated one from the Alexandria database"}, "values": {"unscreened_plasma_energy_of_free_electrons_eV": 7.94, "least_unscreened_plasma_energy_over_polarisations_eV": 7.01, "polarisation_of_plasmon_and_onset": "across c", "lowest_plasmon_eV": null, "interband_onset_eV": null, "reflectance_percent": {"450 nm": 75, "550 nm": 80, "633 nm": 80, "650 nm": 80}, "permittivity_at_633_nm": {"ε1": -30, "ε2": 28}, "interband_ε2": {"0.5 eV": 218, "0.75 eV": 104, "1 eV": 62, "1.25 eV": 43, "1.5 eV": 36, "2 eV": 27, "3 eV": 13, "5 eV": 3.9}, "plasmonic_quality_−ε1/ε2_at_633_nm": 1.1, "colour_CIELAB": {"L*": 92, "a*": -1, "b*": 3, "C*": 4}, "sunlight_absorbed_by_an_opaque_piece_percent": 17, "daylight_through_a_10_nm_film_percent": 13, "width_of_hyperbolic_range_eV": 0.0, "absorption_of_a_small_sphere_in_water_um2_per_um3": {"400 to 700 nm": 7.8, "700 to 1350 nm": 1.5}, "mean_interband_ε2_from_800_to_2500_nm": 79}, "ground_state": {"method": "r²SCAN", "program": "dft", "energy_above_hull_meV_per_atom": 20, "magnetic_order": "none"}, "notes_on_the_results": {"notes": ["The free electrons' plasma energy is 7.94 eV (8.4 across c and 7.0 along c). The plasmon is given for light polarised across c, where the crystal conducts best. That polarisation's ε₁ first rises through zero at 7.90 eV, but with an ε₂ of 2.8 that is too damped to count as a plasmon. With such a loss a zero counts only if its width is under a fifth of its energy, and this one's width is 6.15 eV. That polarisation has no plasmon up to 24 eV.", "For light polarised across c, the ε₂ of the transitions between bands is already over 1 at 0.3 eV, the lowest energy that is looked at, so no onset is given.", "The absorption of a small sphere of it in water has no strong, clear peak between 0.5 and 5 eV, but rises to 121 μm² per μm³ by 5 eV. The sphere's plasmon needs ε₁ near −3.5 and a small ε₂.", "From 7.90 eV to 8 eV, the highest that is looked at, ε₁ is negative for one polarisation and positive for another. But to count as hyperbolic it has to be larger in size than ε₂ in both, and no such range is 0.05 eV wide. Within that stretch it comes nearest at 7.99 eV, where ε is 0.09 + 2.8i across c and −0.07 + 2.4i along c.", "The remaining notes are on the crystal's structure and ground state.", "The crystal lies 20 meV per atom above another structure of this formula, one from Alexandria in space group I4_1/amd."]}, "run_times": {"this_property": ["r²SCAN single point with independent-particle optics (4 atoms, 1,024 k-points, 77 bands, k·p interpolation between the k-points): 28 s on 4 vCPUs (AMD EPYC)."]}}